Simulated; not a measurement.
{"formula": "NaEuPS4", "space_group": "P2_1/m", "property": "effective masses", "method": {"name": "r²SCAN without spin–orbit coupling or phonons, as the bare bands' conductivity masses, averaged over each edge's carriers at 300 K", "program": "The DFT code and BoltzTraP2 26.3.1", "known_error": "We have no test on magnets or on bands as narrow as its holes', whose masses depend strongly on the functional, and whose real carriers often hop as small polarons."}, "notes": ["A carrier's mass is the harmonic mean over directions.", "The distance to the next band is the least at one k-point, among the states within 0.1 eV of the edge.", "A density-of-states mass is that of one band with both spins which would hold as many carriers.", "Spin–orbit coupling on its heavy atoms can change the masses markedly.", "The moments are held in their order, which a real crystal may have lost at 300 K. Another order, even of nearly the same energy, can halve or double a heavy mass.", "Values are capped at 50 mₑ. A heavier mass is only rough, and the interpolation's noise can make it far too light.", "r²SCAN puts europium's filled 4f states too high, so the holes here may be theirs where a real crystal's aren't.", "Coordinates of k are in the reciprocal axes of the conventional cell.", "The remaining notes are on the crystal's structure and ground state.", "r²SCAN can make the volume of a compound of divalent Eu 5% too small.", "r²SCAN puts europium's filled 4f states too high, so the real gap may be much wider than r²SCAN's.", "r²SCAN can choose the wrong magnetic order, or give one to a crystal that really has none."], "caution": "Some of these results are doubtful; see the notes after them.", "values": {"electron_mass_mₑ": 0.91, "electron_masses_by_direction_mₑ": {"along b": 0.59, "at 20° from [10−1]": 0.77, "at 6° from [101]": 3.3}, "electron_density_of_states_mass_mₑ": 1.3, "effective_density_of_conduction_states_at_300_K_per_cm3": 3.5e+19, "conduction_bottom_at": "zone-boundary point k = (0.5, 0, 0)", "distance_to_the_next_conduction_band_of_its_spin_eV": 0.4, "distance_to_the_conduction_bottom_of_the_other_spin_eV": 0.0, "hole_mass_mₑ": "over 50", "hole_masses_by_direction_mₑ": {"along b": 27, "along a": "over 50", "normal to the ab plane": "over 50"}, "hole_density_of_states_mass_mₑ": 20, "effective_density_of_valence_states_at_300_K_per_cm3": 2.2e+21, "valence_top_at": "Γ", "distance_to_the_next_valence_band_of_its_spin_eV": 0.0, "distance_to_the_valence_top_of_the_other_spin_eV": 2.42}, "structure": {"cell": {"a": 6.508, "b": 6.556, "c": 8.225, "beta": 104.73}, "sites": [["Na", "2e", 0.2309, 0.25, 0.0451], ["Eu", "2e", 0.2234, 0.25, 0.546], ["P", "2e", 0.7828, 0.25, 0.7059], ["S", "2e", 0.5763, 0.25, 0.853], ["S", "2e", 0.6377, 0.25, 0.4533], ["S", "4f", 0.0171, 0.5029, 0.2455]], "relaxed_in": "r²SCAN", "starting_structure": "a calculated one from the Open Quantum Materials Database"}, "ground_state": {"method": "r²SCAN", "program": "dft", "energy_above_hull_meV_per_atom": 10, "magnetic_order": "ferromagnetic", "kind_of_order_is_decided_in_this_method": false}, "notes_on_the_results": {"notes": ["Holes, whose edge lies at Γ: 26.9 mₑ along b, 230 along a and 1500 normal to the ab plane, with a harmonic mean of 71. Their density-of-states mass, that of one band with both spins which would hold as many carriers as all their valleys do, is 19.7 mₑ. At the edge's own wavevector, the next band of its spin lies 0.06 eV lower. Among the states within 0.1 eV of the edge, that vertical distance falls to zero. The other spin's edge lies about 2.42 eV lower.", "The gap of these bands, 0.40 eV, is well under HSE06's, 2.08, so their edges may be other states than the real ones, or have other shapes.", "The remaining notes are on the crystal's structure and ground state.", "The crystal lies 10 meV per atom above another structure of this formula, one from our own calculations in space group Ama2.", "The magnetic order is undecided, since the lowest states are too close to rank with confidence."]}, "run_times": {"this_property": ["r²SCAN single point with band energies, 6 runs (14 atoms, 120 k-points, spin-polarised): from 22 s (bands at 53 k-points) to 76 s (bands at 320 k-points) on 16 vCPUs (Intel Xeon), summing to 4.9 min.", "BoltzTraP2, band interpolation and Boltzmann transport (14 atoms, 18 bands, 470 irreducible k-points): 8 s on 4 vCPUs (AMD EPYC).", "Together these used 79 vCPU-minutes."]}}